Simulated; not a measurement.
{"formula": "HfTiO4", "space_group": "P-1", "property": "quasiparticle band gap", "method": {"name": "G₀W₀ from r²SCAN with the DFT code's correction for the incomplete basis, without phonons or spin–orbit coupling, but for the values that name the coupling", "program": "The DFT code, with the basis correction from", "known_error": "In our tests on 28 compounds of Ti, V or Cr, G₀W₀ from r²SCAN with the basis correction and the self-energy's diagonal alone missed 9 measured band gaps by 0.3 eV on average (by 6% in the median) and by 0.9 at worst, and was too wide in 7 and too narrow in 2. It lay from 0.27 eV below to 2.61 eV above the 19 measured optical gaps, which excitons can lower, and differed from them by 32% in the median. Spin–orbit coupling was included in 24 of those tests."}, "notes": ["For the gap with spin–orbit coupling, each band edge is moved as the coupling moves it in r²SCAN.", "Excitons absorb light below this gap: by some tens of meV in a covalent semiconductor, by up to several tenths of an eV in an oxide, and by 1 to 4 eV where molecular ions or separate groups, such as NO₂⁻ or VO₄³⁻, hold them.", "Coordinates of k are in the reciprocal axes of the conventional cell."], "structure": {"cell": {"a": 4.88, "b": 5.021, "c": 5.354, "alpha": 94.65, "beta": 92.22, "gamma": 94.22}, "sites": [["Hf", "2i", 0.0248, 0.2801, 0.2184], ["Ti", "2i", 0.473, 0.2427, 0.6911], ["O", "2i", 0.218, 0.0831, 0.8826], ["O", "2i", 0.2474, 0.5915, 0.0779], ["O", "2i", 0.2557, 0.524, 0.5628], ["O", "2i", 0.291, 0.0434, 0.3849]], "relaxed_in": "r²SCAN", "starting_structure": "an ordered model of a disordered alloy, made by putting other elements into a structure from the Materials Project or the Crystallography Open Database and relaxing it with the learned potential PET-OMat"}, "values": {"band_gap_eV": 5.01, "gap_type": "indirect", "valence_top_at": "near k = (0.07, 0.25, 0.08)", "conduction_bottom_at": "near k = (0.18, 0.31, −0.45)", "least_direct_gap_eV": 5.13, "least_direct_gap_at": "near k = (0.1, 0.25, 0.12)", "numerical_error_eV": 0.25, "quasiparticle_weight_at_valence_top": 0.76, "quasiparticle_weight_at_conduction_bottom": 0.75, "gap_between_the_same_states_in_r²SCAN_eV": 3.64, "gap_between_the_same_states_with_bare_exchange_eV": 16.4, "band_gap_with_spin_orbit_eV": 5.01, "least_direct_gap_with_spin_orbit_eV": 5.13}, "measured": ["Measured on HfTiO4 (orthorhombic, Pbcn): optical gap 3.42 eV (film, annealed, indirect allowed transition, XPS Hf:Ti 0.38:0.62, optical absorption)."], "ground_state": {"method": "r²SCAN", "program": "dft", "energy_above_hull_meV_per_atom": 16, "band_gap_eV": 3.64, "band_gap_with_spin_orbit_eV": 3.64, "magnetic_order": "none"}, "notes_on_the_results": {"notes": ["On 48 k-points, with the screening and the empty bands cut off at 100 eV, G₀W₀'s gap is an unconverged 5.09 eV between the final edge states. Extrapolating the mesh, from 27 and 48 points, changes that by −0.02 eV. The DFT code's own correction for the incomplete basis, taken from two further runs on that finer mesh, one without it and one with it and with the program's own choice of bands and screening cutoff, changes it by −0.06 eV. An edge lies between the mesh's points, where the correction is interpolated. The numerical error is about ±0.25 eV, mostly from the basis. The basis's share of that error isn't measured for this crystal, but is taken as 40% of the correction, and at least 0.25 eV.", "The compact d levels of Ti converge very slowly with the basis in GW, so where they form a band edge, the gap rests on the DFT code's correction for that basis, and may be off by a few tenths of an eV. Its accuracy isn't established for Ti, where the error may be larger.", "Spin–orbit coupling changes r²SCAN's gap by under 0.02 eV.", "As is usual, this G₀W₀ takes only the self-energy's diagonal, and linearises the quasiparticle equation. The weights Z are from the runs without the basis correction.", "The DFT code gives the quasiparticle levels and their correction for the basis, and our own scripts extrapolate them in k-points and interpolate them onto a denser mesh of k-points."]}, "run_times": {"this_property": ["G₀W₀@r²SCAN quasiparticle energies with their ground state (12 atoms, 3×3×3 k-mesh, 358 bands, 100 eV screening cutoff): 48 s on 4 vCPUs (AMD EPYC).", "G₀W₀@r²SCAN quasiparticle energies with their ground state (12 atoms, 48 k-points, 358 bands, 100 eV screening cutoff): 32 s on 16 vCPUs (AMD EPYC).", "r²SCAN single point with band energies, 2 runs (12 atoms, 80 k-points): 10 s (bands at 4 k-points) and 12 s (bands at 33 k-points) on 4 vCPUs (AMD EPYC).", "G₀W₀@r²SCAN quasiparticle energies without the basis correction, with their ground state (12 atoms, 48 k-points, 358 bands, 100 eV screening cutoff): 1.8 min on 4 vCPUs (Intel Xeon).", "G₀W₀@r²SCAN quasiparticle energies with the basis correction, with their ground state (12 atoms, 48 k-points, 290 bands, 101 eV screening cutoff): 2.1 min on 4 vCPUs (Intel Xeon).", "r²SCAN+SOC single point with band energies (12 atoms, 80 k-points, with a search for the band edges over many further k-points): 16 s on 16 vCPUs (AMD EPYC).", "Together these used 33 vCPU-minutes."]}}